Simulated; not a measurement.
{"formula": "Ba12SrAg5", "space_group": "Immm", "property": "magnetic ground state among collinear orders", "method": {"name": "r²SCAN", "program": "dft", "known_error": "On metals with no moment on V to Ni or in an f shell in our tests, it told rightly whether a magnet has a net moment or is an antiferromagnet in 4 of 7, gave moments to 7 of 18 that have no magnetic order, and made weak magnets' moments several times too large. Its competing phases and elements may have used any of our builds. Put on one zero, their energies agreed within 0.13 meV per atom in nine of ten, but about one magnetic run in fifty ended in another state."}, "notes": ["The moments are spins alone, and a site's is that within a sphere whose radius is about 0.4 of its atom's shortest bond.", "A label such as Ba1 counts that element's sites, in the structure's order.", "The polarisation is averaged over about 0.1 eV.", "r²SCAN can give a metal moments that are too large, or that the real one lacks, and can choose the wrong order."], "caution": "Some of these results are doubtful; see the notes after them.", "structure": {"cell": {"a": 11.574, "b": 12.057, "c": 12.592}, "sites": [["Ba", "8l", 0, 0.1867, 0.2996], ["Ba", "8m", 0.3141, 0, 0.1783], ["Ba", "8n", 0.2019, 0.3231, 0], ["Sr", "2a", 0, 0, 0], ["Ag", "2c", 0.5, 0.5, 0], ["Ag", "4h", 0, 0.3781, 0.5], ["Ag", "4j", 0.5, 0, 0.3858]], "relaxed_in": "r²SCAN", "starting_structure": "a calculated one from the Alexandria database"}, "values": {"magnetic_order": "ferromagnetic", "kind_of_order_is_decided_in_this_method": false, "net_moment_μB_per_formula_unit": 1.18, "magnetisation_T": 0.016, "site_moments_μB": {"Ba1": 0.06, "Sr": -0.14}, "spin_polarisation_at_fermi_level_percent": 9, "list_of_orders": [{"order": "parallel spins", "energy_meV_per_magnetic_atom": 0}, {"order": "no moments", "energy_meV_per_magnetic_atom": 97}]}, "ground_state": {"method": "r²SCAN", "program": "dft", "energy_above_hull_meV_per_atom": 26}, "notes_on_the_results": {"notes": ["A rougher run with slight opposed spins ended close enough in energy to parallel spins that those may not be the lowest, so the kind of order isn't decided.", "By their coarse meshes of k-points, the list's energies can be several meV off.", "This is the lowest state found from four collinear starts. The list's distances and energies, per Sr, are from rougher runs with fewer k-points, on the structure relaxed from parallel spins. With the two compared states relaxed and with the full k-points, the best other state lies 91 meV per Sr higher. Most of the moment lies outside the spheres of the atoms that count as magnetic, so these energies aren't couplings between those atoms' spins. One rougher run, whose opposed spins are slight within the atomic spheres, ended 42 meV per Sr above parallel spins, and isn't counted among the other states. So parallel spins may lead by less or not at all."]}}